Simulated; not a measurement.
{"step": "AlBrCl3* → AlCl3* + Br*", "face": "D0₂₃-ZrAl₃(110)", "about": "Part of a network of reactions for the thermal atomic layer deposition of ZrAl3 on itself. The slab was cut from the crystal at rev-vdW-DF2's lattice (a = 4.007, c = 17.296 Å), and is 8.6 Å thick, with its lowest 57% of atoms held and Al outermost. In rev-vdW-DF2 it had the lowest surface energy of 26 endings of 5 low-index faces that aren't polar, each in its smallest cell, at chemical potentials midway between those of the film's equilibria with its two neighbouring solids. In rev-vdW-DF2's tests of this slab with Cl, CO and an adatom, a finer k-mesh than the energies' moved an energy of adsorption by up to 0.03 eV (1.9%), a wider cell (where the site was the same) by 0.01 eV (0.7%), and more held layers by 0.05 eV (3.6%), where the percentages are of those energies' mean size. The film is taken to be this form of the crystal, though it may grow in another, or be amorphous.", "method": "Plane-wave PAW DFT in our DFT code. rev-vdW-DF2 made the structures and vibrations, from starts that learned potentials proposed, and r²SCAN+rVV10, optB88-vdW and RPBE are single points on those structures. optB88-vdW is close kin to rev-vdW-DF2, so their agreement shows little, and RPBE has no dispersion, so it binds large fragments too weakly. A star marks what is adsorbed. Each fragment is alone in its cell on a clean face, where a film that grows is crowded and rough. Energies are electronic, with no zero-point energy unless they say so. The slab is Al66Zr18, with its lowest 48 atoms held, in a cell of 1.47 nm² by 25 Å, with a dipole correction. Its k-mesh is 2×2 shifted for structures and 3×3 shifted for energies, which are extrapolated from a Gaussian smearing of 0.2 eV. Each energy had a search for lower electronic states. rev-vdW-DF2's also tested for a magnet, and the other methods have spin only where it found one. Wavenumbers are with the slab held still, so by the reduced mass the stretch of a bond to one of its atoms is too low, by up to about half where that atom is much the lighter. Reactants and products are each at their lowest found, and apart, from runs that aren't among those timed here. For a metal complex that any cycle doses, a whole silane, H2, O2, O3 and N2O, that is only among the forms in which it lands from the gas. Atoms count as bonded within 1.22 times the sum of their covalent radii plus 0.1 Å, and hollows of different stacking aren't told apart.", "search": "The learned potential PET-MAD began 18 scans and 40 guesses with the bonds half made, and refined the lowest, which it also tried at 24 other places. Another learned potential climbed from 32 copies of the lowest tops. DFT tried 2 of the lowest paths, and a lower one may exist. Moves between sites and conformers are taken to be faster than the step. One calculator jumped between all these structures, which is the likely cause of any warning on its trajectory's energy.", "known_errors": ["Against 15 barriers of small molecules on Ru, Rh, Ir and NiAl, derived from measurements (three are those of functionals that match molecular beams, one of them RPBE), the mean absolute error was 0.41 eV (46% of the mean size) in rev-vdW-DF2, 0.50 (55%) in r²SCAN+rVV10, 0.35 (39%) in optB88-vdW and 0.16 (18%) in RPBE. On average rev-vdW-DF2 put the 7 from the gas 0.56 eV (77%) too low, the 5 splittings on the surface 0.29 eV (31%) too low and the 3 recombinations 0.28 eV (22%) too high. In rev-vdW-DF2, 29 differences between them of over 0.2 eV (0.87 on average) were 58% off, and 86% had the right sign. So rev-vdW-DF2 missed our pass mark (0.2 eV and 25%, with differences under 50% off and 85% right in sign). RPBE met it. Trends between faces are barely tested. No measured case had a halogen, a precursor or a large ligand, or was on Mo or a silicide.", "In all 26 whole reactions that were checked against tabulated enthalpies (of metal halides, carbonyls and RuO₄), all four methods put the way from the gaseous precursor to the film too far uphill, by a mean 1.6 to 1.9 eV a molecule (47% to 57% of the mean size). Their spread doesn't show this error, and how it's shared among the steps is unknown.", "A random 162 steps were searched again on PET-MAD alone, about three times as hard and from another seed. In rev-vdW-DF2 its top was over 0.1 eV lower (about 14% of a typical barrier) in 24, and that much higher in 11. Only 10 of the lower ones were converged saddles that lead to the products, and those were at most 0.5 eV lower.", "As a test of the program alone, VASP made r²SCAN+rVV10 single points on the same structures for 1099 steps of smaller fragments without spin. Its barriers differed from our DFT code's by a mean 0.004 eV (0.6% of their mean size), and by at most 0.03."], "outcome": "On the lowest proposed path DFT found no saddle, and its start relaxed straight to the products. The top is no stationary point: DFT relaxed it with its reacting coordinates held where PET-MAD's path was highest, and with springs on any other bond within the adsorbate that was about to part.", "rates": {"about": "By transition-state theory, at kT/h over the highest in free energy of the top and the two sides, with no tunnelling, diffusion or count of equivalent paths. Where two fragments meet, a constant is per site, and is to be multiplied by both coverages. The adsorbate's atoms vibrate harmonically on a rigid slab, with imaginary modes and those under 50 cm⁻¹ raised to that, which understates the entropy of what is loosely bound.", "°C": [200, 300, 400], "backward": {"rev-vdW-DF2_zero_point_change_to_the_top_eV": -0.01, "rev-vdW-DF2_prefactor_over_the_top_at_300_°C_per_s": "5.4e+11", "log10_rate_constant_per_s": {"rev-vdW-DF2": [6.8, 7.7, 8.3], "r²SCAN+rVV10": [6.3, 7.2, 7.9], "optB88-vdW": [6.7, 7.6, 8.2], "RPBE": [5.1, 6.2, 7.0], "range": [1.7, 1.5, 1.3], "range_without_RPBE": [0.5, 0.5, 0.4]}}}, "in_rev-vdW-DF2": {"apart": {"AlCl3*": "Al to 4 Al and 1 Zr; Cl to 1 Al (×2)", "Br*": "Br to 2 Al"}, "along_the_path": {"top": {"eV_against_the_top_on_the_structures_mesh": 0.0, "parting_Al1–Br2_Å": 2.69, "bonded": "Al to 4 Al and 1 Zr; Br to 1 Al; Cl to 1 Al (×3)"}, "after": {"eV_against_the_top_on_the_structures_mesh": -0.43, "parting_Al1–Br2_Å": 3.97, "bonded": "Al to 4 Al and 1 Zr; Br to 2 Al; Cl to 1 Al (×3)"}}, "at_the_top": {"bonds_to_the_slab_Å": {"Al1–Zr(s)": [2.87], "Al1–Al(s)": [2.95, 2.96, 3.01, 3.01], "Br2–Al(s)": [2.49], "Cl3–Al(s)": [2.36], "Cl4–Al(s)": [2.37], "Cl5–Al(s)": [2.33]}, "own_bonds_Å": {"Al1–Br2": 2.69, "Al1–Cl3": 2.4, "Al1–Cl4": 2.4, "Al1–Cl5": 2.49}, "bader_charge_e": -2.06, "bader_charges_e": {"Al1": 1.29, "Br2": -0.78, "Cl3": -0.86, "Cl4": -0.86, "Cl5": -0.85}, "work_function_eV": {"clean": 4.21, "with_it": 4.67}, "d_band_centre_of_the_bonded_atoms_when_clean_eV": 1.24, "largest_move_of_a_slab_atom_Å": 0.15, "wavenumbers_cm-1": "12 46 64 70 125 135 141 154 164 181 186 200 253 276 306", "structure_Å": "Al1 0.00 0.00 1.40; Br2 2.47 0.01 2.47; Cl3 -0.06 2.29 2.14; Cl4 -2.28 0.00 2.14; Cl5 0.06 -2.31 2.33; Zr(s) 0.11 -0.10 -1.47; Al(s) 2.58 -0.55 0.06; Al(s) 0.59 -2.57 0.07; Al(s) -2.53 0.40 -0.18; Al(s) -0.44 2.52 -0.18"}}, "notes": ["AlBrCl3* has no energy, as it relaxed to AlCl3* + Br*."], "run_times": ["a search for a fragment's poses with the learned potential PET-MAD (89 atoms): 708 s on 16 vCPUs (AMD EPYC).", "a search for a step's saddles with the learned potential PET-MAD (89 atoms): 658 s on 16 vCPUs (AMD EPYC).", "rev-vdW-DF2 search for a saddle and its ends in our DFT code, with the learned potential PET-MAD choosing the steps, 2 runs (89 atoms): 308 to 457 s each on 16 vCPUs (AMD EPYC).", "rev-vdW-DF2 relaxation of a slab in our DFT code (84 atoms): 34 s on 16 vCPUs (Intel Xeon).", "rev-vdW-DF2 single point on a slab in our DFT code, with a search for lower electronic states, 3 runs (84 to 89 atoms): 63 to 272 s each on 16 vCPUs (AMD EPYC, Intel Xeon).", "r²SCAN+rVV10 single point on a slab in our DFT code, with a search for lower electronic states, 2 runs (84 to 89 atoms): 99 to 107 s each on 16 vCPUs (AMD EPYC).", "optB88-vdW single point on a slab in our DFT code, with a search for lower electronic states, 2 runs (84 to 89 atoms): 38 to 56 s each on 16 vCPUs (AMD EPYC, Intel Xeon).", "RPBE single point on a slab in our DFT code, with a search for lower electronic states, 2 runs (84 to 89 atoms): 31 to 32 s each on 16 vCPUs (AMD EPYC).", "searches for saddles and their ends with a learned potential, and not DFT (89 atoms): 11 s on one shared H100.", "rev-vdW-DF2 force constants of an adsorbate by finite differences in our DFT code (89 atoms): 1,109 s on 16 vCPUs (Intel Xeon)."]}